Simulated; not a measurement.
{"formula": "YPO4", "space_group": "I4_1/amd", "property": "the gap in a hybrid made for molecules, with unscreened exchange at long range", "method": {"name": "a long-range corrected hybrid, starting from the crystal as relaxed in r²SCAN", "program": "dft", "settings": {"hybrid": "CAM-B3LYP"}, "run_in": "CAM-B3LYP", "as_run": ["The DFT code calculated the crystal as relaxed in r²SCAN, with no atom moved, in CAM-B3LYP, which has 19% exact exchange at short range and 65% at long range, with parameters fitted to molecules."], "in_general": "CAM-B3LYP (Yanai et al., 2004) and LC-ωPBE (Vydrov and Scuseria, 2006) lack a crystal's screening. Spin–orbit coupling and zero-point motion are left out. Allowing for those, in our tests CAM-B3LYP's gaps were 1 to 3 eV too wide in semiconductors and main-group oxides, and LC-ωPBE's 4 to 5, reaching 5 and 7 with partly filled d shells. CAM-B3LYP was within about 1 eV in alkali halides and alkaline-earth fluorides. The DFT code gives the levels and the moments. Our own scripts find the band edges, taking levels between the k-mesh's points from a like hybrid of shorter range."}, "notes": ["The DFT code calculated the crystal as relaxed in r²SCAN, with no atom moved, in CAM-B3LYP, which has 19% exact exchange at short range and 65% at long range, with parameters fitted to molecules."], "structure": {"origin_choice": 2, "cell": {"a": 6.904, "c": 6.026}, "sites": [["Y", "4a", 0, 0.75, 0.125], ["P", "4b", 0, 0.25, 0.375], ["O", "16h", 0, 0.0754, 0.2157]], "relaxed_in": "r²SCAN", "starting_structure": "a measured one from the Crystallography Open Database"}, "values": {"band_gap_by_CAM-B3LYP_in_eV": 11.2}, "notes_on_the_results": {"notes": ["Band gap (CAM-B3LYP): 11.20 eV, indirect, from Γ to a point near k = (0.19, 0.19, 0). At their nearest, the two edges' k-points lie 0.25 Å⁻¹ apart. The least direct gap is 11.31 eV, at a point near k = (0.19, 0.19, 0). r²SCAN's own gap is 6.59 eV, from Γ to a point near k = (0.36, 0.36, 0), and its least direct gap is 6.79 eV. Here k is in the reciprocal axes of the conventional cell."]}, "run_times": {"this_calculation": ["CAM-B3LYP single point (12 atoms, 32 k-points): 12 s on 16 vCPUs (Intel Xeon).", "The DFT code, double-range-separated hybrid single point with band energies (12 atoms, 32 k-points, bands at 3 k-points): 23 s on 16 vCPUs (Intel Xeon).", "Together these used 9.3 vCPU-minutes."]}}